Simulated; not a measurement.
{"formula": "CuInS2", "space_group": "I-42d", "property": "sound speeds, the Debye temperature, and rough estimates of the thermal conductivity", "method": {"name": "Christoffel's equation for sound, starting from the crystal as relaxed in AM05", "program": "VASP 6.6.1", "run_in": "AM05", "by_quantity": ["Debye temperature, longitudinal speed of sound, transverse speed of sound: AM05, from the elastic constants"], "in_general": "The elastic constants, from strained cells in the ground state's own method, give the speeds and the Debye temperature. Cahill's model gives the conductivity of a glass, and Slack's formula a rough one for the crystal, with no scattering calculated and the anharmonicity guessed from Poisson's ratio. In our test on 51 measured crystals, with r²SCAN's elastic constants, Slack's was typically off by a factor of 2.6, either way. The ground state's own program gives the stresses. Our own scripts fit the elastic constants to them, and apply the published formulas."}, "values": {"longitudinal_sound_speed_of_a_polycrystal_in_km/s": 4.77, "shear_sound_speed_of_a_polycrystal_in_km/s": 2.4, "Debye_mean_of_the_sound_speeds_in_km/s": 2.65, "highest_sound_speed_in_any_direction_in_km/s": 5.09, "lowest_sound_speed_in_any_direction_in_km/s": 1.84, "acoustic_impedance_of_a_polycrystal_in_MRayl": 23.0, "Debye_temperature_from_the_elastic_constants_in_K": 287, "least_lattice_thermal_conductivity_at_300_K_by_Cahill's_model_in_W/(m_K)": 0.65, "lattice_thermal_conductivity_at_300_K_by_Slack's_formula_in_W/(m_K)": null}, "structure": {"cell": {"a": 5.498, "c": 11.056}, "sites": [["Cu", "4a", 0, 0, 0], ["In", "4b", 0, 0, 0.5], ["S", "8d", 0.2185, 0.25, 0.125]], "relaxed_in": "AM05", "starting_structure": "a measured one from the Crystallography Open Database"}, "notes_on_the_results": {"notes": ["Sound, from the elastic constants by VASP's AM05: in a polycrystal 4.77 km/s lengthwise and 2.40 in shear, from a bulk modulus of 72.6 GPa, a shear modulus of 27.6 GPa and a density of 4.82 g/cm³. Its acoustic impedance is 23.0 MRayl.", "The three waves' speeds in km/s are 4.42, 2.88 and 2.81 along a; 4.44, 2.88 and 2.88 along c. Over all directions they range from 1.84 to 5.09.", "Debye temperature: 287 K, from a mean speed of 2.65 km/s, which is over the single crystal's directions and weights the slowest waves most.", "Cahill's model gives 0.65 W/(m K) at 300 K for the conductivity that its lattice would have as a glass, which is roughly the least that it could have.", "In AM05 it is a metal, whose electrons carry and scatter heat, so Slack's estimate is left out."]}, "run_times": {"this_calculation": ["The learned potential PET-OMat, finite-difference Hessian to precondition DFT's relaxation, 4 runs (8 atoms): 13 to 14 s each on 4 vCPUs (AMD EPYC), summing to 53 s.", "VASP, AM05 relaxation in a fixed cell for the elastic constants, 4 runs (8 atoms, 13×13×13 k-mesh): from 15 min (3 steps) to 42 min (4 steps) on 16 vCPUs, summing to 1.8 h.", "Together these used 28 vCPU-hours."]}}